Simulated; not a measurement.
{"material": "amorphous SiO₂/largely crystalline HfO₂ with an oxide layer of 75% Ca and 25% Ra", "family": "dipole layers between amorphous silica and largely crystalline hafnia", "design": {"dopant": "Ca", "codopant": "Ra", "share": 25}, "added_cations_1e14_per_cm2": {"Ca": 5.44, "Ra": 1.81}, "method": "Learned potentials made this structure. NEP89 quenched the two films, and PET-MAD relaxed them, and then, with every mass set to 25 u, melted the middle of the stack at 5000 K, held it at 3200 K for 4.5 ps, cooled it to 1400 K in 9 ps and then to 100 K, and relaxed it. r²SCAN at 500 eV (PAW, Γ point, dipole correction) then relaxed it for up to 12 steps, towards 0.12 eV/Å. Atoms tagged 0 stayed where the potentials put them, and those tagged 2 moved as one body. The undoped stacks' and crystalline oxides' values were calculated beforehand in the DFT code, with the same PAW files. A threshold shift is the vacuum step of a blank, which is the same stack with a layer of HfO₂, less this stack's.", "check_against_measurements": "This method missed its check: for six elements, differences between mean shifts were 0.32 V off, where 0.25 was allowed and predicting no change gives 0.44. That supports a large change's direction, and not its size. The other quantities are unchecked. No measured shift was compared for Ca. No measured shift was compared for Ra.", "limits": "There is no silicon channel, gate metal or fixed charge, and the layer was put at the interface by hand. The potentials have no explicit long-range electrostatics. PET-MAD's energies favour large dipoles more than r²SCAN's do, so it probably exaggerates differences between layers. The slab's free faces can set its gap. The melt's height is fixed by an assumed volume for each oxide, which the added thickness mostly repeats.", "note": "This is one small glass. Its step scatters from glass to glass by 0.6 to 1.2 V, depending on the layer, so only the mean of many is a prediction. A state's shares are as the DFT code divides it among the atoms, and another division would give other shares.", "zero_of_the_shifts": "The blank only adds HfO₂ to HfO₂, which should shift nothing, yet its vacuum step lies 0.26 ± 0.05 V from that of the stack with no layer, for an unknown cause. So the zero of these shifts is unsure by about that much, and those from the blank were mostly more negative than the measured ones.", "threshold_shift_of_all_cells_V": {"mean": -1.107, "standard_error": 0.083, "cells": 127, "mean_from_the_stack_with_no_layer": -0.846}, "r2SCAN": {"vacuum_step_hafnia_less_silica_eV": -0.241, "slab_gap_eV": 4.264, "highest_filled_state_shares": {"Si": 0.0, "O": 0.95, "Hf": 0.05, "Ca": 0.0, "Ra": 0.0}, "lowest_empty_state_shares": {"Si": 0.05, "O": 0.46, "Hf": 0.46, "Ca": 0.02, "Ra": 0.01}, "threshold_shift_V": -1.026, "largest_force_left_eV_per_angstrom": 0.056, "dopants": {"Ca": {"effective_coordination_number": 4.18, "oxygen_bond_angstrom": 2.292, "share_of_its_oxygens_on_Si": 0.67, "share_of_its_oxygens_on_Hf": 0.42}, "Ra": {"effective_coordination_number": 6.79, "oxygen_bond_angstrom": 2.884, "share_of_its_oxygens_on_Si": 0.2, "share_of_its_oxygens_on_Hf": 0.8}}, "Si_O_Si_bridges": 42, "oxygens_on_one_Si": 12, "O_O_bonds": 0}, "structure_from_the_learned_potentials": {"cell_angstrom": [10.5, 10.5, 29.0], "elements": "Si O Si O O O O O O Si O O Si O O O Si O O O Si O O O Si O O O O O Si O Si Si Si Si Si Si O O O O O Si Si O O O Si O O Si O Si Si O O Si O Si O O O O Si O O O O O Si O O O O Hf O O O O Hf O O Hf O Hf Hf O O O O O Hf O Hf O Hf O Hf Hf Hf O Hf O Hf O Hf O Hf O O Hf O O Hf O Hf O O O O O O Hf Hf Hf Hf O O O O Hf O O O O O O O O O Hf O O Ca O O O Ca Ca O Ca Ra O O Ra Ca Ca O O", "tags": "1101011001111011100000001111101011110001110010010010100110011011100100011222211212221212111121121112121222112221121122111211122112222222111122121111111111111111", "positions_angstrom": [[7.554, 7.591, 12.389], [8.79, 6.741, 12.996], [9.562, 9.841, 6.482], [8.951, 0.797, 12.045], [8.583, 8.67, 5.874], [7.708, 9.156, 12.804], [0.852, 7.404, 12.17], [3.155, 3.699, 8.037], [9.185, 4.072, 5.778], [4.735, 6.307, 12.942], [2.398, 0.322, 9.882], [10.32, 0.743, 9.893], [8.136, 8.22, 9.539], [2.905, 9.26, 7.77], [4.573, 9.305, 9.844], [5.841, 3.612, 9.768], [3.081, 9.422, 9.382], [1.441, 1.63, 7.473], [7.373, 2.01, 5.957], [2.531, 6.176, 7.487], [7.741, 3.559, 6.408], [5.068, 5.57, 7.767], [2.299, 7.861, 5.547], [6.284, 1.317, 8.228], [1.266, 1.287, 10.48], [1.362, 2.813, 9.775], [7.34, 7.474, 10.79], [4.276, 6.16, 14.475], [0.392, 5.735, 14.245], [8.574, 0.166, 7.499], [7.503, 2.324, 14.19], [7.752, 3.458, 8.064], [4.878, 2.321, 12.91], [6.878, 2.582, 9.092], [4.719, 4.184, 10.788], [10.39, 6.213, 12.8], [7.122, 0.737, 6.972], [2.515, 6.272, 5.87], [0.587, 4.054, 7.493], [1.211, 1.543, 12.055], [9.083, 7.681, 17.937], [3.667, 5.19, 9.951], [2.121, 0.061, 5.569], [1.067, 1.28, 5.904], [8.802, 10.278, 13.327], [4.037, 5.784, 5.393], [10.129, 0.573, 5.57], [2.206, 8.172, 10.151], [3.575, 5.255, 8.322], [0.416, 9.106, 6.994], [8.03, 9.801, 10.015], [7.108, 8.424, 6.573], [7.86, 0.697, 14.309], [5.492, 5.781, 6.207], [1.964, 9.177, 6.444], [9.601, 7.674, 9.427], [4.732, 0.746, 13.156], [1.657, 3.068, 8.209], [7.347, 8.009, 8.133], [2.315, 8.013, 11.809], [10.162, 9.821, 13.922], [6.373, 9.893, 6.414], [5.28, 5.094, 12.008], [6.043, 7.321, 12.997], [8.811, 0.629, 10.43], [0.985, 2.749, 5.195], [1.237, 5.369, 5.322], [7.955, 1.989, 10.142], [6.233, 7.219, 5.941], [6.572, 4.59, 5.881], [0.334, 4.105, 5.892], [7.042, 8.15, 15.734], [3.692, 6.531, 17.367], [2.276, 8.205, 21.985], [0.513, 3.272, 23.8], [4.025, 7.091, 22.271], [5.77, 5.685, 21.786], [7.307, 9.717, 19.541], [4.116, 7.143, 20.131], [7.529, 0.465, 23.736], [5.814, 0.956, 19.176], [4.021, 3.276, 23.798], [0.519, 0.463, 23.742], [4.019, 1.84, 22.273], [2.972, 3.702, 16.689], [0.525, 7.088, 22.278], [0.434, 8.692, 17.648], [7.517, 3.274, 23.796], [6.144, 7.634, 18.031], [4.349, 8.818, 15.818], [0.445, 1.471, 20.118], [4.028, 1.801, 20.132], [9.267, 4.424, 23.373], [8.727, 4.887, 18.557], [5.71, 8.364, 19.791], [2.263, 0.428, 21.788], [9.254, 6.414, 19.539], [2.779, 9.324, 12.541], [5.242, 7.008, 16.204], [2.267, 4.423, 23.373], [1.933, 10.443, 19.842], [5.769, 2.956, 21.978], [7.601, 9.09, 17.394], [4.017, 5.715, 23.739], [0.515, 1.838, 22.271], [4.031, 8.524, 23.8], [9.21, 0.463, 19.619], [9.291, 10.283, 17.668], [5.77, 4.425, 23.367], [7.524, 8.524, 23.797], [5.775, 8.208, 21.976], [3.3, 9.998, 17.005], [2.696, 4.557, 19.285], [9.268, 5.684, 21.792], [2.444, 6.5, 19.009], [2.217, 1.002, 18.208], [9.278, 9.676, 23.369], [9.278, 8.206, 21.984], [5.868, 5.014, 16.385], [0.64, 6.821, 20.096], [1.52, 9.593, 16.195], [0.53, 8.521, 23.805], [7.55, 1.773, 19.989], [3.093, 2.829, 18.504], [4.815, 3.231, 15.971], [7.52, 1.84, 22.267], [5.778, 9.673, 23.368], [4.482, 9.871, 19.18], [5.104, 2.619, 18.045], [5.772, 0.431, 21.786], [7.516, 5.717, 23.745], [7.525, 7.091, 22.272], [4.021, 0.465, 23.741], [2.266, 2.952, 21.988], [9.273, 0.431, 21.781], [2.261, 5.68, 21.79], [3.967, 1.107, 16.074], [6.622, 2.438, 15.528], [2.279, 8.793, 18.601], [6.524, 2.595, 12.894], [0.519, 5.713, 23.75], [2.276, 9.674, 23.373], [7.435, 7.045, 20.213], [9.267, 2.958, 21.979], [2.223, 5.702, 15.699], [10.391, 5.129, 11.606], [8.803, 3.243, 14.122], [3.505, 6.93, 12.099], [1.715, 0.16, 13.908], [5.756, 0.002, 15.123], [0.165, 9.489, 19.644], [5.063, 9.48, 11.878], [8.658, 5.387, 15.861], [1.024, 6.751, 17.411], [4.22, 3.213, 14.082], [6.214, 4.664, 19.337], [10.008, 3.05, 12.258], [0.645, 6.372, 9.777], [6.337, 0.167, 17.363], [4.177, 2.835, 11.502]]}, "structure_after_r2SCAN": {"cell_angstrom": [10.5, 10.5, 29.0], "elements": "Si O Si O O O O O O Si O O Si O O O Si O O O Si O O O Si O O O O O Si O Si Si Si Si Si Si O O O O O Si Si O O O Si O O Si O Si Si O O Si O Si O O O O Si O O O O O Si O O O O Hf O O O O Hf O O Hf O Hf Hf O O O O O Hf O Hf O Hf O Hf Hf Hf O Hf O Hf O Hf O Hf O O Hf O O Hf O Hf O O O O O O Hf Hf Hf Hf O O O O Hf O O O O O O O O O Hf O O Ca O O O Ca Ca O Ca Ra O O Ra Ca Ca O O", "tags": "1101011001111011100000001111101011110001110010010010100110011011100100011222211212221212111121121112121222112221121122111211122112222222111122121111111111111111", "positions_angstrom": [[7.424, 7.623, 12.368], [8.655, 6.798, 13.015], [9.562, 9.841, 6.482], [8.856, 0.812, 12.083], [8.583, 8.67, 5.874], [7.53, 9.196, 12.768], [0.733, 7.372, 12.136], [3.155, 3.699, 8.037], [9.185, 4.072, 5.778], [4.593, 6.345, 12.935], [2.315, 0.343, 9.878], [10.256, 0.794, 9.922], [8.115, 8.238, 9.548], [2.905, 9.26, 7.77], [4.482, 9.339, 9.91], [5.803, 3.613, 9.787], [3.005, 9.438, 9.397], [1.441, 1.63, 7.473], [7.373, 2.01, 5.957], [2.531, 6.176, 7.487], [7.741, 3.559, 6.408], [5.068, 5.57, 7.767], [2.299, 7.861, 5.547], [6.284, 1.317, 8.228], [1.207, 1.322, 10.505], [1.345, 2.834, 9.772], [7.302, 7.474, 10.765], [4.096, 6.264, 14.459], [0.227, 5.733, 14.239], [8.574, 0.166, 7.499], [7.324, 2.347, 14.207], [7.752, 3.458, 8.064], [4.715, 2.358, 12.942], [6.85, 2.597, 9.097], [4.663, 4.186, 10.806], [10.226, 6.228, 12.808], [7.122, 0.737, 6.972], [2.515, 6.272, 5.87], [0.587, 4.054, 7.493], [1.126, 1.574, 12.078], [8.801, 7.778, 17.985], [3.641, 5.196, 9.943], [2.121, 0.061, 5.569], [1.067, 1.28, 5.904], [8.613, 10.292, 13.354], [4.037, 5.784, 5.393], [10.129, 0.573, 5.57], [2.093, 8.204, 10.135], [3.575, 5.255, 8.322], [0.416, 9.106, 6.994], [8.004, 9.818, 10.012], [7.108, 8.424, 6.573], [7.663, 0.715, 14.32], [5.492, 5.781, 6.207], [1.964, 9.177, 6.444], [9.583, 7.706, 9.42], [4.538, 0.79, 13.208], [1.657, 3.068, 8.209], [7.347, 8.009, 8.133], [2.184, 8.026, 11.791], [9.954, 9.782, 13.953], [6.373, 9.893, 6.414], [5.165, 5.106, 12.043], [5.908, 7.351, 12.946], [8.754, 0.649, 10.467], [0.985, 2.749, 5.195], [1.237, 5.369, 5.322], [7.899, 2.004, 10.164], [6.233, 7.219, 5.941], [6.572, 4.59, 5.881], [0.334, 4.105, 5.892], [6.754, 8.297, 15.778], [3.411, 6.652, 17.391], [1.946, 8.315, 22.034], [0.184, 3.381, 23.849], [3.695, 7.201, 22.321], [5.441, 5.794, 21.835], [7.011, 9.822, 19.605], [3.802, 7.263, 20.171], [7.2, 0.574, 23.786], [5.52, 1.089, 19.214], [3.691, 3.385, 23.848], [0.19, 0.572, 23.792], [3.689, 1.95, 22.323], [2.751, 3.81, 16.666], [0.195, 7.198, 22.328], [0.144, 8.813, 17.709], [7.187, 3.384, 23.845], [5.83, 7.756, 18.078], [4.062, 8.914, 15.858], [0.129, 1.603, 20.166], [3.667, 1.884, 20.155], [8.938, 4.534, 23.422], [8.451, 5.0, 18.633], [5.41, 8.478, 19.848], [1.934, 0.538, 21.838], [8.938, 6.521, 19.608], [2.602, 9.334, 12.554], [4.988, 7.118, 16.254], [1.937, 4.533, 23.423], [1.638, 10.618, 19.875], [5.439, 3.066, 22.028], [7.326, 9.178, 17.473], [3.688, 5.825, 23.789], [0.185, 1.948, 22.32], [3.702, 8.633, 23.849], [8.905, 0.575, 19.675], [9.006, 10.386, 17.719], [5.44, 4.535, 23.417], [7.195, 8.634, 23.847], [5.446, 8.318, 22.026], [3.029, 10.092, 17.061], [2.377, 4.673, 19.263], [8.938, 5.794, 21.842], [2.146, 6.626, 19.036], [1.895, 1.139, 18.214], [8.948, 9.786, 23.418], [8.949, 8.316, 22.034], [5.63, 5.123, 16.42], [0.338, 6.94, 20.119], [1.246, 9.693, 16.246], [0.2, 8.631, 23.855], [7.234, 1.882, 20.052], [2.804, 2.943, 18.492], [4.62, 3.35, 16.004], [7.191, 1.95, 22.316], [5.448, 9.783, 23.418], [4.203, 9.986, 19.172], [4.82, 2.736, 18.077], [5.443, 0.541, 21.835], [7.186, 5.826, 23.795], [7.195, 7.201, 22.322], [3.692, 0.574, 23.791], [1.936, 3.062, 22.037], [8.944, 0.541, 21.831], [1.932, 5.79, 21.839], [3.71, 1.183, 16.129], [6.401, 2.491, 15.517], [1.978, 8.931, 18.666], [6.362, 2.602, 12.893], [0.189, 5.823, 23.8], [1.947, 9.783, 23.423], [7.113, 7.162, 20.264], [8.938, 3.068, 22.029], [1.976, 5.809, 15.736], [10.198, 5.138, 11.616], [8.635, 3.246, 14.152], [3.395, 6.961, 12.04], [1.514, 0.122, 13.962], [5.521, 0.09, 15.217], [-0.131, 9.625, 19.702], [4.912, 9.52, 11.968], [8.477, 5.44, 15.974], [0.752, 6.879, 17.421], [4.069, 3.285, 14.088], [5.829, 4.846, 19.377], [9.906, 3.071, 12.354], [0.549, 6.329, 9.842], [6.101, 0.296, 17.429], [4.065, 2.853, 11.496]]}, "run_times": ["melt and quench of 2 cells with the learned potential PET-MAD, 64 runs (160 atoms): 3,443 to 6,582 s each on 4 vCPUs (AMD EPYC, Intel Xeon).", "r²SCAN relaxation, 127 runs (160 atoms): 231 to 2,718 s each on 16 vCPUs (AMD EPYC, Intel Xeon).", "HSE06 single point, 4 runs (160 atoms): 812 to 946 s each on 16 vCPUs (Intel Xeon)."]}